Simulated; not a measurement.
{"formula": "Ca4PdAg3", "space_group": "Pmm2", "property": "optical response and colour of a metal", "method": {"name": "r²SCAN", "program": "dft", "known_error": "In our tests on 21 metals, its reflectance near 633 nm missed the measured one by 4 percentage points in the median, but by 19 to 28 in copper, TiN and AuAl₂, and in an earlier test by 38 in VN."}, "notes": ["The spectrum is that of independent particles, without local fields or spin–orbit coupling. The free electrons' damping isn't calculated, but taken as 0.1 eV. The transitions between bands are smeared by 0.1 eV, and their lifetimes, which would smooth peaks and dips, are left out.", "A reflectance is a flat surface's at normal incidence, and the colour is that of its mirror reflection in daylight. They and ε are means over polarisations. The film is free-standing and has that mean ε, and the sunlight is AM1.5G. The sphere is far smaller than the wavelength, and a value for a range is a mean over photon energy.", "r²SCAN puts the filled d bands of Ag too high, so any transitions from them begin too low, in a true metal by some tenths of an eV.", "The lowest plasmon is taken as the first energy at which ε₁ rises through zero with an ε₂ under 2, or under 5 if that zero is sharp. The strongest peak of energy loss can lie far higher. Over 8 eV ε₁ often grazes zero, so the plasmon can be many eV wide, and another zero could have counted. Its energy hasn't been tested against measurement."], "values": {"unscreened_plasma_energy_of_free_electrons_eV": 4.34, "least_unscreened_plasma_energy_over_polarisations_eV": 3.59, "polarisation_of_plasmon_and_onset": "along b", "lowest_plasmon_eV": 8.49, "interband_onset_eV": null, "reflectance_percent": {"450 nm": 59, "550 nm": 65, "633 nm": 68, "650 nm": 68}, "permittivity_at_633_nm": {"ε1": -10, "ε2": 11}, "interband_ε2": {"0.5 eV": 38, "0.75 eV": 30, "1 eV": 21, "1.25 eV": 18, "1.5 eV": 18, "2 eV": 10, "3 eV": 4.1, "5 eV": 2.9}, "plasmonic_quality_−ε1/ε2_at_633_nm": 0.95, "colour_CIELAB": {"L*": 85, "a*": 0, "b*": 5, "C*": 5}, "sunlight_absorbed_by_an_opaque_piece_percent": 33, "daylight_through_a_10_nm_film_percent": 42, "width_of_hyperbolic_range_eV": 0.0, "absorption_of_a_small_sphere_in_water_um2_per_um3": {"400 to 700 nm": 39, "700 to 1350 nm": 6.4}, "mean_interband_ε2_from_800_to_2500_nm": 24}, "structure": {"cell": {"a": 4.087, "b": 4.563, "c": 11.103}, "sites": [["Ca", "1a", 0, 0, 0], ["Ca", "1b", 0, 0.5, 0.2962], ["Ca", "1c", 0.5, 0, 0.5219], ["Ca", "1d", 0.5, 0.5, 0.7904], ["Pd", "1a", 0, 0, 0.7275], ["Ag", "1b", 0, 0.5, 0.5805], ["Ag", "1c", 0.5, 0, 0.2251], ["Ag", "1d", 0.5, 0.5, 0.078]], "relaxed_in": "r²SCAN", "starting_structure": "a calculated one from the Alexandria database"}, "ground_state": {"method": "r²SCAN", "program": "dft", "energy_above_hull_meV_per_atom": 3, "magnetic_order": "none"}, "notes_on_the_results": {"notes": ["The free electrons' plasma energy is 4.34 eV (3.9 along a, 5.3 along b and 3.6 along c). The plasmon is given for light polarised along b, where the crystal conducts best. That polarisation's ε₁ first rises through zero at 5.77 eV, but with an ε₂ of 2.5 that is too damped to count as a plasmon. With such a loss a zero counts only if its width is under a fifth of its energy, and this one's width is 3.80 eV. The lowest zero that is sharp, or has little loss, is the plasmon at 8.49 eV.", "For light polarised along b, the ε₂ of the transitions between bands is already over 1 at 0.3 eV, the lowest energy that is looked at, so no onset is given. A clear window, in which it stays under 1 just above the plasmon, is looked for only where the plasmon lies under 5 eV.", "At 633 nm, depending on the polarisation, it reflects 64% along a, 70% along b and 69% along c, a contrast of 6 points.", "Between 0.5 and 5 eV, a small sphere of it in water absorbs with its most prominent peak at 3.36 eV, where its cross-section for each volume is 97 μm² per μm³ and ε is −3.0 + 3.3i for the polarisation that absorbs most. The sphere's plasmon needs ε₁ near −3.5 and a small ε₂.", "From 4.30 eV to 6.51 eV, ε₁ is negative for one polarisation and positive for another. But to count as hyperbolic it has to be larger in size than ε₂ in both, and no such range is 0.05 eV wide. Within that stretch it comes nearest at 6.00 eV, where ε is 1.0 + 3.4i along a, 0.20 + 2.7i along b and −0.72 + 3.1i along c."]}, "run_times": {"this_property": ["r²SCAN single point with independent-particle optics (8 atoms, 288 k-points, 144-point k-mesh for the optics, 142 bands, k·p interpolation between the k-points): 2.4 min on 4 vCPUs (AMD EPYC)."]}}